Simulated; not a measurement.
{"formula": "Ti4NbAu3", "space_group": "P4/mmm", "property": "plasma frequency and Fermi velocity", "method": {"name": "r²SCAN", "program": "The DFT code and BoltzTraP2 26.3.1", "known_error": "In our tests on 28 metals, its plasma frequencies missed the measured ones by 13% in the median and were mostly too high, most of all in the magnets Fe and FeSn, at 1.7 and 2.6 times the measured."}, "notes": ["BoltzTraP2 interpolated the bands from 1305 irreducible k-points. The sums over the Fermi surface are at 300 K, without spin–orbit coupling. The plasma frequency is Drude's, unscreened. All electrons are taken to have one mean free path λ, which isn't calculated. Correlations that make electrons heavier are left out.", "These are the figures of the magnetic order that is given, and can change much with that order.", "The remaining notes are on the crystal's structure and ground state.", "r²SCAN can give a metal moments that are too large, or that the real one lacks, and can choose the wrong order."], "caution": "The crystal's structure or ground state is in some doubt; see the notes after the results.", "structure": {"cell": {"a": 3.232, "c": 13.166}, "sites": [["Ti", "2g", 0, 0, 0.1197], ["Ti", "2g", 0, 0, 0.3752], ["Nb", "1c", 0.5, 0.5, 0], ["Au", "1d", 0.5, 0.5, 0.5], ["Au", "2h", 0.5, 0.5, 0.2427]], "relaxed_in": "r²SCAN", "starting_structure": "a calculated one from the Alexandria database"}, "values": {"plasma_frequency_eV": 3.51, "rms_fermi_velocity_1e5_m_per_s": 3.08, "resistivity_times_mean_free_path_1e-16_ohm_m2": 13.4, "lowest_plasma_frequency_eV": 2.57, "highest_plasma_frequency_eV": 3.89, "resistivity_times_mean_free_path_along_best_axis_1e-16_ohm_m2": 11.1, "resistivity_times_mean_free_path_along_worst_axis_1e-16_ohm_m2": 23.2}, "ground_state": {"method": "r²SCAN", "program": "dft", "energy_above_hull_meV_per_atom": 85, "magnetic_order": "antiferromagnetic", "kind_of_order_is_decided_in_this_method": false}, "notes_on_the_results": {"notes": ["The plasma frequency is 3.89 eV in the ab plane and 2.57 along c, with a root mean square of 3.51. On their own k-mesh, these sums have 0.85 states per eV and atom at the Fermi level.", "The resistivity times λ is 11.1 × 10⁻¹⁶ Ω m² in the ab plane and 23.2 along c, with a harmonic mean of 13.4.", "The remaining notes are on the crystal's structure and ground state.", "The magnetic order is undecided, since the lowest states are too close to rank with confidence."]}, "run_times": {"this_property": ["r²SCAN single point with band energies, 12 runs (16 atoms, 338 k-points, spin-polarised): from 63 s (bands at 289 k-points) to 4.4 min (bands at 435 k-points) on 16 vCPUs, summing to 34 min.", "BoltzTraP2, band interpolation and Boltzmann transport, 5 runs (16 atoms, 30 bands): from 4 s (45 irreducible k-points) to 21 s (1,305 irreducible k-points) on 4 vCPUs (AMD EPYC), summing to 45 s.", "Together these used 9.0 vCPU-hours."]}}